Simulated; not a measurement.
{"material": "Si₀.₅Ge₀.₅/Si₀.₃₇₅Ge₀.₆₂₅ on Si₀.₅Ge₀.₅(001)", "family": "junctions of silicon, germanium and tin", "design": {"substrate": "Si0.5Ge0.5", "face": "001", "first": "Si0.5Ge0.5", "second": "Si0.375Ge0.625"}, "junction": "Si₀.₅Ge₀.₅/Si₀.₃₇₅Ge₀.₆₂₅ on Si₀.₅Ge₀.₅(001)", "substrate": "Si0.5Ge0.5", "face": "001", "method": "VASP 6.6.1, with our DFT code for larger cells. Each layer is strained to the substrate's lattice and relaxed in r²SCAN+rVV10. Its band edges are HSE06's, plus the shift that spin–orbit coupling gives the valence edge in r²SCAN. A superlattice of the two, relaxed in r²SCAN, lines them up. An alloy's conduction edge is the centre of its lowest unfolded valley. An alloy's valence edge comes from the centre of its cell's three top levels, split again by the standard three-band formula, with its parents' calculated splitting under this strain and the cell's own strength of spin–orbit coupling. For both layers, our DFT code then relaxed the small cell and several random ones of 256 atoms in r²SCAN+rVV10, under the same strain, and calculated their levels in HSE06. The random cells' mean edges take the place of the small cell's. They are lined up with that cell by the mean potential at their atoms. The two programs' energies are matched at the small cell's highest filled and lowest empty levels, and our DFT code's unfolded weights are scaled to match VASP's in the small cell. The superlattice, the spin–orbit shift and the structures that are shown are the small cell's. In each random cell, the top levels that the strain leaves within 0.1 eV of the highest are averaged and split again, and a valley's centre leaves out levels over 1 eV above its median.", "check_against_measurements": {"summary": "Against 19 measured junctions on (001), the barrier for holes missed by 0.10 eV on average, which passed narrowly. Most were measured by only one laboratory each, 17 have pure silicon as one side, and only three differ in tin, by up to 10%. The four barriers for electrons all join silicon to alloys with at most 35% germanium, so those in germanium-rich or tin alloys are unchecked, as are junctions of germanium with its tin alloys, the (110) face and the gaps.", "properties": {"barrier for holes": {"bar": "met", "least_change_taken_as_resolved": "0.2 eV"}, "barrier for electrons": {"bar": "missed, with only four measured junctions against the six needed, though those were 0.05 eV off on average", "least_change_taken_as_resolved": "0.2 eV"}}}, "limits": "The atoms are at rest and the interfaces abrupt. Each layer is taken as coherent and uniform, whether or not it could be grown so. This method's gaps are mostly too small, by up to about 0.3 eV in cubic III–V compounds, 0.5 in cubic II–VI ones and 0.9 in ZnO, so it can close a narrow gap that is really open. The random cells' standard errors are only from the scatter between them, and their edges aren't known to have converged with their size. A widely spread valley's centre is only a rough stand-in for a band edge, since real states lie below it. It depends a little on how the two programs' energies are matched, and on how far up its levels are counted. Alloys of very unlike anions can have partly localised states above their valence edge. The check against measurements was made without the larger cells, so it doesn't test that step.", "definition": "A barrier is the step in energy that a carrier meets in passing from the first layer into the second, as the mean of the superlattice's two interfaces. For electrons it is the second layer's conduction edge less the first's, and for holes the first layer's valence edge less the second's.", "barriers_eV": {"HSE06": {"electrons": 0.074, "holes": -0.121}, "HSE06 with spin–orbit coupling": {"electrons": 0.074, "holes": -0.132}}, "alignment_as_calculated": "of type II, with electrons in the first layer and holes in the second, whose edges lie 0.85 eV apart, though its smaller barrier is near enough to zero for the method's error to change the type", "first_layer": {"material": "Si0.5Ge0.5", "cell": "one special quasirandom structure of 32 atoms, and 4 random cells of 256 for its edges", "unstrained_a_by_Vegards_law_A": 5.541, "mean_strain_in_plane_percent": 0.0, "strain_along_growth_axis_percent": -0.26, "mean_tensile_stress_in_plane_GPa": 0.2, "mean_bond_lengths_A": {"Ge–Ge": 2.439, "Si–Ge": 2.396, "Si–Si": 2.359}, "band_gap_eV": {"HSE06": 1.038, "HSE06 with spin–orbit coupling": 0.979}, "standard_errors_of_the_random_cells_mean_eV": {"valence_edge": 0.002, "conduction_edge": 0.002, "gap": 0.003}, "HSE06_valleys_above_conduction_edge_eV": {"Δ": [0.01, 0.01, 0.0], "X": [0.15, 0.15, 0.14], "L": [0.43, 0.43, 0.43, 0.43], "Γ": [1.45]}, "splitting_of_top_two_valence_bands_from_its_parents_under_this_strain_eV": 0.0, "small_cells_own_highest_level_above_the_valence_edge_eV": 0.001, "structure_before_relaxing": {"cell_A": [[7.836, 0.0, 0.0], [0.0, 7.836, 0.0], [0.0, 0.0, 11.082]], "symbols": ["Ge", "Si", "Ge", "Ge", "Ge", "Ge", "Si", "Ge", "Si", "Si", "Si", "Ge", "Si", "Ge", "Ge", "Ge", "Ge", "Si", "Si", "Si", "Ge", "Ge", "Ge", "Si", "Si", "Si", "Ge", "Si", "Si", "Ge", "Si", "Si"], "positions_A": [[0.0, 0.0, 0.693], [1.959, 0.0, 2.078], [1.959, 1.959, 3.463], [0.0, 1.959, 4.848], [0.0, 0.0, 6.234], [1.959, 0.0, 7.619], [1.959, 1.959, 9.004], [0.0, 1.959, 10.389], [0.0, 3.918, 0.693], [1.959, 3.918, 2.078], [1.959, 5.877, 3.463], [0.0, 5.877, 4.848], [0.0, 3.918, 6.234], [1.959, 3.918, 7.619], [1.959, 5.877, 9.004], [0.0, 5.877, 10.389], [3.918, 0.0, 0.693], [5.877, 0.0, 2.078], [5.877, 1.959, 3.463], [3.918, 1.959, 4.848], [3.918, 0.0, 6.234], [5.877, 0.0, 7.619], [5.877, 1.959, 9.004], [3.918, 1.959, 10.389], [3.918, 3.918, 0.693], [5.877, 3.918, 2.078], [5.877, 5.877, 3.463], [3.918, 5.877, 4.848], [3.918, 3.918, 6.234], [5.877, 3.918, 7.619], [5.877, 5.877, 9.004], [3.918, 5.877, 10.389]]}, "structure_after_relaxing": {"cell_A": [[7.836, 0.0, 0.0], [0.0, 7.836, 0.0], [0.0, 0.0, 11.053]], "symbols": ["Ge", "Si", "Ge", "Ge", "Ge", "Ge", "Si", "Ge", "Si", "Si", "Si", "Ge", "Si", "Ge", "Ge", "Ge", "Ge", "Si", "Si", "Si", "Ge", "Ge", "Ge", "Si", "Si", "Si", "Ge", "Si", "Si", "Ge", "Si", "Si"], "positions_A": [[0.0, -0.0, 0.748], [1.976, -0.028, 2.099], [1.989, 1.974, 3.428], [-0.031, 1.99, 4.814], [-0.0, 0.0, 6.221], [1.977, 0.031, 7.628], [1.989, 1.977, 9.006], [0.031, 1.989, 10.385], [0.0, 3.918, 0.743], [1.973, 3.946, 2.046], [1.99, 5.862, 3.428], [0.031, 5.846, 4.814], [-0.0, 3.918, 6.218], [1.974, 3.888, 7.569], [1.989, 5.86, 9.006], [-0.031, 5.847, 10.385], [3.918, 0.0, 0.689], [5.86, 0.028, 2.099], [5.847, 1.974, 3.428], [3.946, 1.989, 4.813], [3.918, -0.0, 6.162], [5.859, -0.031, 7.628], [5.848, 1.976, 9.006], [3.89, 1.989, 10.383], [3.918, 3.918, 0.689], [5.863, 3.89, 2.046], [5.847, 5.862, 3.428], [3.89, 5.847, 4.813], [3.918, 3.918, 6.164], [5.862, 3.948, 7.569], [5.847, 5.859, 9.006], [3.946, 5.847, 10.383]]}}, "second_layer": {"material": "Si0.375Ge0.625", "cell": "one special quasirandom structure of 32 atoms, and 4 random cells of 256 for its edges", "unstrained_a_by_Vegards_law_A": 5.568, "mean_strain_in_plane_percent": -0.48, "strain_along_growth_axis_percent": 0.1, "mean_tensile_stress_in_plane_GPa": -0.6, "mean_bond_lengths_A": {"Ge–Ge": 2.434, "Si–Ge": 2.393, "Si–Si": 2.361}, "band_gap_eV": {"HSE06": 0.99, "HSE06 with spin–orbit coupling": 0.921}, "standard_errors_of_the_random_cells_mean_eV": {"valence_edge": 0.002, "conduction_edge": 0.001, "gap": 0.002}, "HSE06_valleys_above_conduction_edge_eV": {"Δ": [0.0, 0.0, 0.06], "X": [0.15, 0.15, 0.21], "L": [0.3, 0.3, 0.3, 0.3], "Γ": [1.14]}, "splitting_of_top_two_valence_bands_from_its_parents_under_this_strain_eV": 0.042, "small_cells_own_highest_level_above_the_valence_edge_eV": 0.001, "structure_before_relaxing": {"cell_A": [[7.836, 0.0, 0.0], [0.0, 7.836, 0.0], [0.0, 0.0, 11.187]], "symbols": ["Si", "Ge", "Ge", "Ge", "Ge", "Ge", "Si", "Ge", "Si", "Ge", "Si", "Ge", "Ge", "Ge", "Ge", "Ge", "Si", "Si", "Si", "Ge", "Ge", "Ge", "Ge", "Si", "Si", "Ge", "Ge", "Si", "Ge", "Si", "Ge", "Si"], "positions_A": [[0.0, 0.0, 0.699], [1.959, 0.0, 2.098], [1.959, 1.959, 3.496], [0.0, 1.959, 4.894], [0.0, 0.0, 6.293], [1.959, 0.0, 7.691], [1.959, 1.959, 9.089], [0.0, 1.959, 10.488], [0.0, 3.918, 0.699], [1.959, 3.918, 2.098], [1.959, 5.877, 3.496], [0.0, 5.877, 4.894], [0.0, 3.918, 6.293], [1.959, 3.918, 7.691], [1.959, 5.877, 9.089], [0.0, 5.877, 10.488], [3.918, 0.0, 0.699], [5.877, 0.0, 2.098], [5.877, 1.959, 3.496], [3.918, 1.959, 4.894], [3.918, 0.0, 6.293], [5.877, 0.0, 7.691], [5.877, 1.959, 9.089], [3.918, 1.959, 10.488], [3.918, 3.918, 0.699], [5.877, 3.918, 2.098], [5.877, 5.877, 3.496], [3.918, 5.877, 4.894], [3.918, 3.918, 6.293], [5.877, 3.918, 7.691], [5.877, 5.877, 9.089], [3.918, 5.877, 10.488]]}, "structure_after_relaxing": {"cell_A": [[7.836, 0.0, 0.0], [0.0, 7.836, 0.0], [0.0, 0.0, 11.148]], "symbols": ["Si", "Ge", "Ge", "Ge", "Ge", "Ge", "Si", "Ge", "Si", "Ge", "Si", "Ge", "Ge", "Ge", "Ge", "Ge", "Si", "Si", "Si", "Ge", "Ge", "Ge", "Ge", "Si", "Si", "Ge", "Ge", "Si", "Ge", "Si", "Ge", "Si"], "positions_A": [[-0.025, 0.001, 0.723], [1.97, -0.03, 2.063], [1.962, 1.964, 3.459], [-0.035, 1.96, 4.843], [0.005, 0.003, 6.277], [1.972, 0.028, 7.7], [1.99, 1.957, 9.104], [0.023, 1.959, 10.479], [0.003, 3.918, 0.708], [1.97, 3.95, 2.061], [1.988, 5.873, 3.48], [0.024, 5.875, 4.85], [-0.026, 3.915, 6.295], [1.971, 3.892, 7.699], [1.985, 5.881, 9.11], [-0.013, 5.878, 10.502], [3.943, 0.004, 0.677], [5.867, 0.024, 2.057], [5.872, 1.934, 3.431], [3.952, 1.959, 4.842], [3.913, -0.024, 6.24], [5.864, -0.008, 7.676], [5.846, 1.986, 9.075], [3.898, 1.96, 10.478], [3.915, 3.915, 0.662], [5.867, 3.892, 2.056], [5.848, 5.903, 3.454], [3.897, 5.875, 4.847], [3.944, 3.941, 6.258], [5.865, 3.925, 7.676], [5.849, 5.849, 9.081], [3.929, 5.877, 10.5]]}}, "superlattice_before_relaxing": {"cell_A": [[7.836, 0.0, 0.0], [0.0, 7.836, 0.0], [0.0, 0.0, 33.301]], "symbols": ["Ge", "Si", "Ge", "Ge", "Ge", "Ge", "Si", "Ge", "Si", "Si", "Si", "Ge", "Si", "Ge", "Ge", "Ge", "Ge", "Si", "Si", "Si", "Ge", "Ge", "Ge", "Si", "Si", "Si", "Ge", "Si", "Si", "Ge", "Si", "Si", "Ge", "Si", "Ge", "Ge", "Si", "Si", "Si", "Ge", "Ge", "Si", "Si", "Si", "Si", "Si", "Ge", "Si", "Si", "Ge", "Ge", "Ge", "Ge", "Ge", "Si", "Ge", "Si", "Ge", "Si", "Ge", "Ge", "Ge", "Ge", "Ge", "Si", "Si", "Si", "Ge", "Ge", "Ge", "Ge", "Si", "Si", "Ge", "Ge", "Si", "Ge", "Si", "Ge", "Si", "Si", "Ge", "Ge", "Ge", "Si", "Ge", "Si", "Ge", "Si", "Si", "Si", "Ge", "Si", "Ge", "Ge", "Si"], "positions_A": [[0.0, 7.836, 0.748], [1.976, 7.808, 2.099], [1.989, 1.974, 3.428], [7.806, 1.99, 4.814], [7.836, 0.0, 6.221], [1.977, 0.031, 7.628], [1.989, 1.977, 9.006], [0.031, 1.989, 10.385], [0.0, 3.918, 0.743], [1.973, 3.946, 2.046], [1.99, 5.862, 3.428], [0.031, 5.846, 4.814], [0.0, 3.918, 6.218], [1.974, 3.888, 7.569], [1.989, 5.86, 9.006], [7.805, 5.847, 10.385], [3.918, 0.0, 0.689], [5.86, 0.028, 2.099], [5.847, 1.974, 3.428], [3.946, 1.989, 4.813], [3.918, 0.0, 6.162], [5.859, 7.806, 7.628], [5.848, 1.976, 9.006], [3.89, 1.989, 10.383], [3.918, 3.918, 0.689], [5.863, 3.89, 2.046], [5.847, 5.862, 3.428], [3.89, 5.847, 4.813], [3.918, 3.918, 6.164], [5.862, 3.948, 7.569], [5.847, 5.859, 9.006], [3.946, 5.847, 10.383], [0.0, 7.836, 11.801], [1.976, 7.808, 13.152], [1.989, 1.974, 14.48], [7.806, 1.99, 15.867], [0.0, 3.918, 11.795], [1.973, 3.946, 13.099], [1.99, 5.862, 14.481], [0.031, 5.846, 15.867], [3.918, 0.0, 11.742], [5.86, 0.028, 13.152], [5.847, 1.974, 14.481], [3.946, 1.989, 15.866], [3.918, 3.918, 11.742], [5.863, 3.89, 13.099], [5.847, 5.862, 14.48], [3.89, 5.847, 15.866], [7.812, 0.001, 17.302], [1.97, 7.806, 18.642], [1.962, 1.964, 20.038], [7.801, 1.96, 21.422], [0.005, 0.003, 22.856], [1.972, 0.028, 24.279], [1.99, 1.957, 25.683], [0.023, 1.959, 27.058], [0.003, 3.918, 17.287], [1.97, 3.95, 18.64], [1.988, 5.873, 20.059], [0.024, 5.875, 21.429], [7.81, 3.915, 22.874], [1.971, 3.892, 24.278], [1.985, 5.881, 25.689], [7.823, 5.878, 27.081], [3.943, 0.004, 17.256], [5.867, 0.024, 18.636], [5.872, 1.934, 20.01], [3.952, 1.959, 21.421], [3.913, 7.812, 22.82], [5.864, 7.828, 24.255], [5.846, 1.986, 25.654], [3.898, 1.96, 27.057], [3.915, 3.915, 17.241], [5.867, 3.892, 18.635], [5.848, 5.903, 20.033], [3.897, 5.875, 21.426], [3.944, 3.941, 22.838], [5.865, 3.925, 24.255], [5.849, 5.849, 25.66], [3.929, 5.877, 27.079], [7.812, 0.001, 28.45], [1.97, 7.806, 29.79], [1.962, 1.964, 31.185], [7.801, 1.96, 32.57], [0.003, 3.918, 28.435], [1.97, 3.95, 29.788], [1.988, 5.873, 31.207], [0.024, 5.875, 32.577], [3.943, 0.004, 28.404], [5.867, 0.024, 29.784], [5.872, 1.934, 31.158], [3.952, 1.959, 32.569], [3.915, 3.915, 28.388], [5.867, 3.892, 29.783], [5.848, 5.903, 31.18], [3.897, 5.875, 32.574]]}, "superlattice_after_relaxing": {"cell_A": [[7.836, 0.0, 0.0], [0.0, 7.836, 0.0], [0.0, 0.0, 33.301]], "symbols": ["Ge", "Si", "Ge", "Ge", "Ge", "Ge", "Si", "Ge", "Si", "Si", "Si", "Ge", "Si", "Ge", "Ge", "Ge", "Ge", "Si", "Si", "Si", "Ge", "Ge", "Ge", "Si", "Si", "Si", "Ge", "Si", "Si", "Ge", "Si", "Si", "Ge", "Si", "Ge", "Ge", "Si", "Si", "Si", "Ge", "Ge", "Si", "Si", "Si", "Si", "Si", "Ge", "Si", "Si", "Ge", "Ge", "Ge", "Ge", "Ge", "Si", "Ge", "Si", "Ge", "Si", "Ge", "Ge", "Ge", "Ge", "Ge", "Si", "Si", "Si", "Ge", "Ge", "Ge", "Ge", "Si", "Si", "Ge", "Ge", "Si", "Ge", "Si", "Ge", "Si", "Si", "Ge", "Ge", "Ge", "Si", "Ge", "Si", "Ge", "Si", "Si", "Si", "Ge", "Si", "Ge", "Ge", "Si"], "positions_A": [[-0.002, 7.833, 0.731], [1.969, 7.815, 2.09], [1.988, 1.979, 3.416], [7.801, 1.992, 4.801], [7.837, 0.002, 6.216], [1.977, 0.033, 7.629], [1.991, 1.979, 9.011], [0.033, 1.993, 10.394], [-0.007, 3.92, 0.701], [1.968, 3.94, 2.015], [1.983, 5.858, 3.407], [0.036, 5.844, 4.814], [-0.0, 3.915, 6.214], [1.975, 3.885, 7.567], [1.989, 5.858, 9.01], [7.804, 5.843, 10.394], [3.918, -0.03, 0.697], [5.865, 0.011, 2.093], [5.846, 1.977, 3.401], [3.949, 1.991, 4.798], [3.917, 0.001, 6.153], [5.858, 7.805, 7.629], [5.847, 1.978, 9.012], [3.889, 1.993, 10.392], [3.924, 3.945, 0.67], [5.866, 3.908, 2.027], [5.853, 5.86, 3.433], [3.884, 5.845, 4.8], [3.917, 3.917, 6.156], [5.861, 3.949, 7.567], [5.846, 5.857, 9.011], [3.946, 5.844, 10.392], [0.0, 7.837, 11.806], [1.977, 7.805, 13.155], [1.99, 1.96, 14.493], [7.814, 1.958, 15.895], [0.002, 3.918, 11.816], [1.974, 3.95, 13.13], [1.992, 5.877, 14.509], [0.014, 5.88, 15.879], [3.918, 0.001, 11.745], [5.859, 0.034, 13.153], [5.847, 1.965, 14.506], [3.939, 1.959, 15.892], [3.916, 3.917, 11.762], [5.862, 3.885, 13.119], [5.844, 5.872, 14.478], [3.907, 5.878, 15.889], [7.813, -0.008, 17.275], [1.97, 7.809, 18.621], [1.962, 1.966, 20.022], [7.799, 1.96, 21.407], [0.006, 0.004, 22.848], [1.973, 0.029, 24.276], [1.99, 1.955, 25.685], [0.024, 1.958, 27.064], [-0.001, 3.927, 17.257], [1.971, 3.946, 18.611], [1.989, 5.871, 20.037], [0.028, 5.875, 21.419], [7.81, 3.914, 22.867], [1.972, 3.89, 24.276], [1.986, 5.882, 25.692], [7.822, 5.879, 27.088], [3.943, -0.001, 17.232], [5.868, 0.012, 18.614], [5.874, 1.934, 19.982], [3.956, 1.96, 21.404], [3.913, 7.813, 22.81], [5.865, 7.828, 24.25], [5.846, 1.985, 25.654], [3.897, 1.959, 27.063], [3.921, 3.92, 17.213], [5.868, 3.905, 18.615], [5.849, 5.904, 20.028], [3.894, 5.875, 21.416], [3.945, 3.94, 22.83], [5.865, 3.926, 24.252], [5.848, 5.85, 25.661], [3.931, 5.878, 27.086], [7.81, 0.002, 28.464], [1.97, 7.803, 29.805], [1.962, 1.962, 31.2], [7.808, 1.977, 32.601], [0.004, 3.917, 28.444], [1.97, 3.951, 29.802], [1.987, 5.873, 31.229], [0.014, 5.857, 32.596], [3.945, 0.005, 28.417], [5.866, 0.029, 29.805], [5.872, 1.938, 31.189], [3.944, 1.977, 32.6], [3.914, 3.914, 28.397], [5.866, 3.886, 29.792], [5.847, 5.897, 31.189], [3.905, 5.859, 32.594]]}, "run_times": ["r²SCAN+rVV10 relaxation of the 32-atom cell in our DFT code, 2 runs (32 atoms): 20 s each on 16 vCPUs (AMD EPYC, Intel Xeon).", "HSE06 levels of the 32-atom cell in our DFT code, 2 runs (32 atoms): 23 to 24 s each on 16 vCPUs (Intel Xeon).", "r²SCAN+rVV10 relaxation of a random cell of 256 atoms in our DFT code, 8 runs (256 atoms): 121 to 152 s each on 32 vCPUs (AMD EPYC, Intel Xeon).", "HSE06 levels of a random cell of 256 atoms in our DFT code, 8 runs (256 atoms): 18 to 26 s each on one H200."]}